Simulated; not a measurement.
{"formula": "Ni5AuAl4", "space_group": "P4/mmm", "property": "Bader charges", "method": {"name": "r²SCAN, with Bader's analysis of the density", "program": "our DFT code", "known_error": "In our tests on over 100 crystals, our DFT code's and VASP's mean charges of an element differed by 0.01 e in the median, and by about 0.3 e at most, in perchlorates, where our DFT code's match a calculation with all the electrons."}, "notes": ["Sites are numbered by element in the order of the structure's list, and are given only where an element's atoms differ by 0.05 e or more.", "A Bader charge is not an oxidation state: in a salt it's usually smaller, and in an alloy it also counts how the atoms share the space.", "Our own script averages the atoms' charges, and gives any maximum of the density on a bond between two like atoms of a non-metal or metalloid to those atoms.", "Electrons between the atoms, as in an electride, count as an atom's unless the density has a maximum there.", "The values leave out spin–orbit coupling."], "structure": {"cell": {"a": 2.871, "c": 14.753}, "sites": [["Ni", "1a", 0, 0, 0], ["Ni", "2g", 0, 0, 0.1928], ["Ni", "2g", 0, 0, 0.3811], ["Au", "1d", 0.5, 0.5, 0.5], ["Al", "2h", 0.5, 0.5, 0.0967], ["Al", "2h", 0.5, 0.5, 0.2911]], "relaxed_in": "r²SCAN", "starting_structure": "a calculated one from the Alexandria database"}, "values": {"mean_charges_e": {"Ni": -1.44, "Au": -0.39, "Al": 1.9}, "charges_of_unlike_sites_e": {"Ni1": -1.86, "Ni2": -1.78, "Ni3": -0.9}, "mean_basin_volumes_Å3": {"Ni": 16.3, "Au": 17.5, "Al": 5.7}}, "ground_state": {"method": "r²SCAN", "program": "our DFT code", "energy_above_hull_meV_per_atom": 27, "magnetic_order": "none"}, "run_times": {"this_property": ["Our DFT code, r²SCAN single point with Bader charges (10 atoms, 864 k-points): 40 s on 4 vCPUs (AMD EPYC)."]}}